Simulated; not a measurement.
{"formula": "La2Zr3Ge4", "space_group": "P2_1/c", "property": "magnetic ground state among collinear orders", "method": {"name": "r²SCAN", "program": "dft", "known_error": "On metals with no moment on V to Ni or in an f shell in our tests, it told rightly whether a magnet has a net moment or is an antiferromagnet in 4 of 7, gave moments to 7 of 18 that have no magnetic order, and made weak magnets' moments several times too large. Its competing phases and elements may have used any of our builds. Put on one zero, their energies agreed within 0.13 meV per atom in nine of ten, but about one magnetic run in fifty ended in another state."}, "notes": ["The moments are spins alone, and a site's is that within a sphere whose radius is about 0.4 of its atom's shortest bond.", "A label such as Zr1 counts that element's sites, in the structure's order."], "caution": "Some of these results are doubtful; see the notes after them.", "structure": {"cell": {"a": 7.602, "b": 7.606, "c": 7.445, "beta": 109.39}, "sites": [["La", "4e", 0.3132, 0.169, 0.4347], ["Zr", "2a", 0, 0, 0], ["Zr", "4e", 0.2434, 0.6697, 0.2492], ["Ge", "4e", 0.0045, 0.133, 0.6366], ["Ge", "4e", 0.4094, 0.5419, 0.6338]], "relaxed_in": "r²SCAN", "starting_structure": "a calculated one from the Alexandria database"}, "values": {"magnetic_order": "ferromagnetic", "kind_of_order_is_decided_in_this_method": true, "net_moment_μB_per_formula_unit": 0.94, "magnetisation_T": 0.054, "site_moments_μB": {"La": 0.05, "Zr1": 0.23, "Zr2": 0.1}, "spin_polarisation_at_fermi_level_percent": -14, "list_of_orders": [{"order": "parallel spins", "energy_meV_per_magnetic_atom": 0}, {"order": "no moments", "energy_meV_per_magnetic_atom": 10.0}]}, "ground_state": {"method": "r²SCAN", "program": "dft", "energy_above_hull_meV_per_atom": 3}, "notes_on_the_results": {"notes": ["By their coarse meshes of k-points, the list's energies can be several meV off.", "The polarisation is averaged over about 0.1 eV, and is negative since it favours the minority spin.", "DFT often gives a metal weak moments that the real one lacks, so this one's may not be real.", "This is the lowest state found from nine collinear starts. The list's distances and energies, per magnetic atom, are from rougher runs with fewer k-points, on the structure relaxed from parallel spins. With the two compared states relaxed and with the full k-points, the best other state lies 7.9 meV per magnetic atom higher. Most of the moment lies outside the spheres of the atoms that count as magnetic, so these energies aren't couplings between those atoms' spins. The atoms that count as magnetic here are 1/3 of the Zr."]}}